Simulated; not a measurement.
{"formula": "ZrZn2", "space_group": "Fd-3m", "property": "plasma frequency and Fermi velocity", "method": {"name": "r²SCAN", "program": "Our DFT code and BoltzTraP2 26.3.1", "known_error": "In our tests on 28 metals, its plasma frequencies missed the measured ones by 13% in the median and were mostly too high, most of all in the magnets Fe and FeSn, at 1.7 and 2.6 times the measured."}, "notes": ["BoltzTraP2 interpolated the bands from 455 irreducible k-points. The sums over the Fermi surface are at 300 K, without spin–orbit coupling. The plasma frequency is Drude's, unscreened. All electrons are taken to have one mean free path λ, which isn't calculated. Correlations that make electrons heavier are left out.", "These are the figures of the magnetic order that is given, and can change much with that order.", "The remaining notes are on the crystal's structure and ground state.", "r²SCAN can give a metal moments that are too large, or that the real one lacks, and can choose the wrong order."], "structure": {"origin_choice": 2, "cell": {"a": 7.354}, "sites": [["Zr", "8a", 0.125, 0.125, 0.125], ["Zn", "16d", 0.5, 0.5, 0.5]], "relaxed_in": "r²SCAN", "starting_structure": "a measured one from the Crystallography Open Database"}, "values": {"plasma_frequency_eV": 4.19, "rms_fermi_velocity_1e5_m_per_s": 5.01, "resistivity_times_mean_free_path_1e-16_ohm_m2": 14.8, "spin_polarisation_of_current_percent": 2}, "ground_state": {"method": "r²SCAN", "program": "our DFT code", "energy_above_hull_meV_per_atom": 0, "magnetic_order": "ferromagnetic"}, "notes_on_the_results": {"notes": ["The mean plasma frequency is 2.99 eV for the majority spin and 2.94 eV for the minority spin, which add in squares. In these sums the two spins have 0.26 and 0.19 states per eV and atom, with root-mean-square velocities of 4.70 and 5.40 × 10⁵ m/s. With one relaxation time, the current's spin polarisation is 2%, in favour of the majority spin.", "The remaining notes are on the crystal's structure and ground state.", "Only estimates put some other structures of this formula higher, so one may still be lower. They rest partly on stored DFT results in our DFT code's r²SCAN and VASP's r²SCAN, shifted by a fit to the scale of our DFT code's r²SCAN, and partly on a structure that a learned potential relaxed, and DFT didn't."]}, "run_times": {"this_property": ["Our DFT code, r²SCAN single point with band energies, 2 runs (6 atoms, 1,024 k-points, spin-polarised): 13 s (bands at 35 k-points) and 16 s (bands at 84 k-points) on 4 vCPUs (AMD EPYC).", "Our DFT code, r²SCAN single point with band energies, 5 runs (6 atoms, 1,024 k-points, spin-polarised): from 10 s (bands at 320 k-points) to 21 s (bands at 455 k-points) on 16 vCPUs, summing to 63 s.", "BoltzTraP2, band interpolation and Boltzmann transport, 4 runs (6 atoms, 8 bands): from 8 s (35 irreducible k-points) to 20 s (455 irreducible k-points) on 4 vCPUs (AMD EPYC), summing to 46 s.", "Together these used 22 vCPU-minutes."]}}